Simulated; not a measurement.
{"material": "amorphous C₇₁Si₂₉ at 2.052 g/cm³", "family": "covalent amorphous films", "design": {"base": "C", "second": "Si", "second_percent": 29, "third": null, "third_percent": 0, "fourth": null, "fourth_percent": 0, "packing": 73}, "nominal_atomic_percent": {"C": 71.0, "Si": 29.0}, "method": "One cell of this glass, which learned potentials quenched from the melt and DFT then relaxed. One cell's values scatter about the glass's. Springs hindered gas molecules from forming while it was hot, and where there is Si they also hinder any O from bonding to C or H. The density is an input. So fast a quench leaves far more dangling bonds than a real film has, and the composition may really crystallise or unmix. VASP then calculated the cells in r²SCAN+rVV10 at one k-point, without spin. A cell counts as relaxed if no force is over 0.15 eV/Å. A learned potential proposes how the ions follow a strain or a field, and directions in which it slides are pinned. That can leave one cell's modulus a fifth too high. The moduli are Voigt's averages, an upper bound. Neighbours are counted within 0.4 Å of the sum of their covalent radii but not across four-membered rings, and their means are over the atoms other than hydrogen. The mean bond length averages each kind of bond's median, and leaves out bonds to hydrogen. The formation energy is from the elements' crystals and molecules, whose runs had their own cutoff and k-meshes, with no correction. The electrons' responses are plain r²SCAN's. The spectrum is of independent electrons on a finer mesh, with the empty bands raised by HSE06's shift. The index is at 633 nm, from ε∞ in a finite field, with that spectrum's dispersion. A defect's absorption can pull a cell's index below √ε∞.", "check_against_measurements": {"summary": "Against measurements on deposited films, at their measured densities, this method's mean error, and its root-mean-square error in a change, were: Young's modulus 15% high and 31% (9 cases, and 4 with no value); index 31% high and 76% (10 cases, and 7 with no value); dielectric constant κ 4% low and 23% (13 cases, and 1 with no value). Over amorphous materials of all sorts, they were 1% high and 2% for 50 bond lengths, and 1% high and 13% for 53 coordination numbers. The index did no better than predicting no change. No formation energy or thermal conductivity was compared.", "properties": {"Young's modulus": {"bar": "missed, with an error in a change of 31%, against a bar of 22% and 143% for predicting no change", "least_change_taken_as_resolved": "37%"}, "dielectric constant κ": {"bar": "missed, with an error in a change of 23%, against a bar of 15% and 40% for predicting no change", "least_change_taken_as_resolved": "27%"}, "mean bond length": {"bar": "missed, with an error in a change of 2.7% among films, against a bar of 2% and 22% for predicting no change", "least_change_taken_as_resolved": "4%"}, "mean coordination number": {"bar": "missed, with an error in a change of 13% (15% among films), against a bar of 10% and 69% for predicting no change", "least_change_taken_as_resolved": "17%"}}, "failed": {"refractive index": "an error in a change of 76%, against a bar of 3.5% and 18% for predicting no change"}}, "atoms_in_the_cell": {"C": 71, "Si": 29}, "density_g_per_cm3": 2.052, "youngs_modulus_gpa": 145.008, "mean_coordination": 3.32, "mean_bond_length_angstrom": 1.75, "formation_energy_ev_per_atom": 0.6, "pressure_gpa": -3.547, "bulk_modulus_gpa": 93.444, "shear_modulus_gpa": 58.407, "hse06_gap_between_levels_at_gamma_ev": 0.44, "failures": ["It gave no response to a field. Its gap in r²SCAN is under 0.25 eV, which is too narrow for a finite field."], "structure_from_the_learned_potential": {"cubic_cell_side_angstrom": 11.05, "positions_angstrom": {"C": [[1.644, 4.575, 10.168], [7.888, 1.166, 4.208], [8.635, 8.152, 8.205], [4.915, 6.275, 6.319], [1.17, 9.782, 3.71], [5.83, 0.155, 7.892], [8.935, 5.688, 4.224], [9.81, 6.307, 6.308], [3.553, 5.439, 4.616], [8.768, 7.251, 5.901], [9.844, 5.303, 5.305], [6.647, 1.746, 4.095], [3.113, 8.486, 10.43], [8.065, 8.038, 6.801], [0.11, 8.124, 10.832], [5.921, 8.951, 5.605], [6.996, 10.839, 8.142], [4.483, 0.365, 7.526], [2.472, 5.524, 10.718], [7.778, 2.455, 6.63], [8.152, 5.986, 10.764], [6.048, 4.121, 6.866], [6.578, 8.123, 6.52], [6.864, 6.754, 10.916], [5.967, 2.619, 4.967], [6.569, 3.006, 6.181], [0.883, 1.772, 9.177], [6.683, 6.098, 8.006], [4.439, 8.121, 10.81], [6.47, 9.863, 4.621], [7.007, 0.585, 2.086], [5.036, 2.296, 2.29], [3.868, 5.11, 0.031], [4.708, 9.554, 1.632], [8.816, 8.084, 1.665], [3.692, 1.803, 9.5], [4.743, 3.194, 4.54], [6.004, 1.309, 2.817], [3.654, 8.007, 4.909], [5.946, 6.91, 7.045], [4.861, 2.856, 0.968], [8.37, 10.746, 8.509], [4.073, 9.866, 2.709], [3.947, 3.956, 0.847], [6.796, 4.698, 7.913], [10.292, 0.987, 6.641], [1.479, 2.586, 2.08], [1.174, 2.215, 0.821], [3.982, 6.666, 5.249], [0.512, 0.51, 6.532], [5.308, 8.896, 0.634], [4.24, 2.915, 3.264], [8.349, 6.923, 4.536], [2.731, 5.301, 3.455], [8.238, 2.737, 7.928], [10.642, 1.629, 9.54], [2.203, 7.455, 2.074], [1.531, 9.937, 8.955], [3.507, 1.024, 8.302], [9.158, 9.493, 8.732], [8.051, 0.138, 3.134], [0.087, 9.795, 2.877], [7.788, 3.874, 8.596], [5.026, 4.858, 6.27], [10.943, 6.649, 0.099], [7.636, 9.857, 3.858], [2.39, 6.387, 2.771], [9.909, 10.797, 0.686], [2.467, 9.334, 9.665], [4.28, 4.361, 5.197], [4.422, 9.041, 5.48]], "Si": [[9.024, 1.776, 5.481], [10.513, 1.507, 0.336], [7.158, 0.978, 0.29], [9.233, 4.619, 2.686], [7.728, 6.924, 9.21], [9.389, 1.3, 8.259], [2.106, 2.689, 10.217], [5.135, 1.829, 10.555], [1.516, 0.165, 4.968], [8.45, 10.293, 10.569], [9.923, 0.2, 2.601], [0.547, 1.897, 3.558], [10.316, 3.615, 4.519], [10.35, 6.855, 8.012], [1.758, 7.24, 0.236], [7.203, 8.471, 0.536], [1.67, 0.556, 8.061], [3.789, 10.787, 5.842], [10.471, 9.126, 1.218], [9.4, 6.387, 1.052], [10.933, 5.291, 9.868], [2.9, 3.759, 2.403], [8.305, 8.265, 3.393], [10.992, 8.938, 9.104], [5.094, 6.418, 10.702], [2.677, 8.725, 3.386], [8.637, 2.866, 0.931], [8.701, 4.328, 10.157], [5.055, 10.927, 3.948]]}}, "structure_relaxed_by_dft": {"cubic_cell_side_angstrom": 11.05, "positions_angstrom": {"C": [[1.678, 4.565, 10.09], [7.871, 1.16, 4.243], [8.608, 8.052, 8.221], [4.806, 6.31, 6.44], [1.213, 9.817, 3.678], [5.819, 0.126, 7.865], [8.897, 5.653, 4.21], [9.732, 6.27, 6.305], [3.557, 5.475, 4.652], [8.653, 7.174, 5.907], [9.804, 5.27, 5.284], [6.655, 1.792, 4.121], [3.617, 8.757, 9.873], [7.955, 7.955, 6.847], [0.208, 8.126, 10.802], [5.871, 8.93, 5.63], [6.98, 10.807, 8.156], [4.475, 0.374, 7.49], [2.525, 5.526, 10.622], [7.778, 2.509, 6.678], [8.204, 5.948, 10.818], [6.017, 4.161, 6.971], [6.486, 8.099, 6.617], [6.906, 6.695, 0.02], [6.001, 2.707, 4.989], [6.589, 3.103, 6.219], [0.868, 1.774, 9.167], [6.286, 6.12, 8.429], [4.661, 8.182, 10.512], [6.427, 9.796, 4.613], [6.988, 0.587, 2.12], [5.075, 2.377, 2.288], [3.924, 5.125, 10.962], [4.753, 9.485, 1.548], [8.91, 8.089, 1.704], [3.682, 1.805, 9.483], [4.769, 3.263, 4.561], [5.978, 1.335, 2.846], [3.61, 8.017, 4.939], [5.755, 6.969, 7.238], [4.901, 2.907, 0.946], [8.351, 10.694, 8.568], [4.1, 9.816, 2.625], [3.999, 4.049, 0.812], [6.68, 4.674, 8.099], [10.243, 0.96, 6.65], [1.523, 2.624, 2.093], [1.19, 2.254, 0.826], [3.955, 6.687, 5.288], [0.489, 0.527, 6.514], [5.403, 8.858, 0.566], [4.313, 3.036, 3.258], [8.244, 6.864, 4.54], [2.726, 5.344, 3.498], [8.2, 2.736, 7.986], [10.63, 1.649, 9.577], [2.235, 7.46, 2.037], [1.531, 9.909, 8.816], [3.496, 1.048, 8.267], [9.141, 9.406, 8.778], [8.046, 0.128, 3.171], [0.121, 9.78, 2.86], [7.697, 3.86, 8.705], [4.944, 4.878, 6.389], [10.971, 6.585, 0.114], [7.639, 9.826, 3.89], [2.442, 6.415, 2.774], [9.932, 10.797, 0.67], [2.63, 9.338, 9.333], [4.276, 4.395, 5.265], [4.361, 9.061, 5.49]], "Si": [[8.995, 1.768, 5.521], [10.526, 1.54, 0.369], [7.156, 0.982, 0.332], [9.205, 4.567, 2.685], [7.703, 6.913, 9.331], [9.369, 1.275, 8.305], [2.1, 2.69, 10.2], [5.124, 1.822, 10.566], [1.507, 0.188, 4.961], [8.471, 10.263, 10.563], [9.907, 0.173, 2.581], [0.583, 1.924, 3.56], [10.276, 3.582, 4.528], [10.307, 6.799, 7.998], [1.661, 7.067, 0.307], [7.264, 8.399, 0.603], [1.63, 0.569, 8.034], [3.786, 10.841, 5.799], [10.539, 9.118, 1.195], [9.443, 6.363, 1.09], [10.926, 5.244, 9.811], [2.931, 3.833, 2.386], [8.312, 8.236, 3.415], [11.037, 8.848, 9.037], [5.275, 6.35, 10.241], [2.72, 8.727, 3.357], [8.617, 2.822, 0.981], [8.7, 4.289, 10.216], [5.023, 10.913, 3.875]]}}, "run_times": ["melt and quenches on learned NEPs in LAMMPS, and an anneal on PET-MAD-S 1.6, 6 runs (100 atoms): 2,473 to 3,717 s each on 4 vCPUs (AMD EPYC, Intel Xeon).", "r²SCAN+rVV10 relaxation in VASP, 5 runs (100 atoms): 272 to 981 s each on 16 vCPUs (AMD EPYC, Intel Xeon).", "r²SCAN response to a field in VASP, with no result, 3 runs: 43 to 57 s each on 16 vCPUs (Intel Xeon).", "r²SCAN+rVV10 elastic constants in VASP, 5 runs (100 atoms): 595 to 997 s each on 16 vCPUs (AMD EPYC, Intel Xeon).", "HSE06 levels in VASP, 4 runs (100 atoms): 78 to 185 s each on 16 vCPUs (AMD EPYC, Intel Xeon).", "r²SCAN optical spectrum in VASP, 4 runs (100 atoms): 283 to 517 s each on 16 vCPUs (AMD EPYC, Intel Xeon).", "r²SCAN response to a field in VASP (100 atoms): 1,815 s on 16 vCPUs (AMD EPYC).", "a step, with no result: 6,878 s on 16 vCPUs (AMD EPYC).", "r²SCAN+rVV10 force constants in VASP (100 atoms): 624 s on 16 vCPUs (AMD EPYC)."]}